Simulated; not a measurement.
{"formula": "La2Ni4Ga3Sn", "space_group": "P-4m2", "property": "Mössbauer parameters", "of": {"nucleus": "119Sn"}, "method": {"name": "r²SCAN", "program": "dft", "known_error": "In our tests its isomer shifts missed 27 measured ones by 0.12 mm/s on average, and its splittings were typically a quarter off, and too large for tin(II)."}, "notes": ["The parameters are for atoms at rest. Velocities are for the γ ray of 23.87 keV. The splitting has the sign of eQVzz, for the excited level's tabulated quadrupole moment Q of −132 mb (Stone, IAEA, INDC(NDS)-0833, 2021).", "The isomer shift is against CaSnO₃ or SnO₂, from the density at the nucleus by a straight line that is fitted to the measured shifts of 27 sites. How well it ranks similar crystals hasn't been tested.", "Spin–orbit coupling is left out, which can move the gradients at and beside Sn. In our tests it moved some heavy elements' by next to nothing, and Bi's in Bi₂Se₃ by over half."], "structure": {"cell": {"a": 4.298, "c": 9.777}, "sites": [["La", "2g", 0, 0.5, 0.2376], ["Ni", "1a", 0, 0, 0], ["Ni", "1b", 0.5, 0.5, 0], ["Ni", "2g", 0, 0.5, 0.6395], ["Ga", "1c", 0.5, 0.5, 0.5], ["Ga", "2g", 0, 0.5, 0.886], ["Sn", "1d", 0, 0, 0.5]], "relaxed_in": "r²SCAN", "starting_structure": "a calculated one from the Alexandria database"}, "values": {"sites": {"Sn": {"isomer_shift_mm_per_s": 1.71, "quadrupole_splitting_mm_per_s": 0.9, "Vzz_1e21_V_per_m2": -10.8, "asymmetry": 0, "Vzz_axis": "along c"}}}, "ground_state": {"method": "r²SCAN", "program": "dft", "energy_above_hull_meV_per_atom": 24, "magnetic_order": "none"}, "notes_on_the_results": {"notes": ["By Löwdin's projections, Sn's valence shell holds 1.31 s and 2.87 p electrons, of which the p orbital along the axis of Vzz holds 1.05 electrons, and the two across it 0.91 each on average. These counts move charge from anions to cations, so they compare only between sites with like neighbours, and to about 0.03 electron. In our tests an imbalance of under 0.2 electron followed the gradient poorly. In a few test crystals an s electron was worth about +3.6 mm/s of shift, and a p electron −0.4."]}, "run_times": {"this_property": ["r²SCAN single point with electric field gradients (10 atoms, 2,250 k-points): 42 s on 16 vCPUs (AMD EPYC).", "r²SCAN single point with electric field gradients (10 atoms, 1,024 k-points): 1.7 min on 4 vCPUs (AMD EPYC).", "r²SCAN single point (10 atoms, 486 k-points): 75 s on 4 vCPUs (AMD EPYC).", "Together these used 23 vCPU-minutes."]}}